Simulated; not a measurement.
{"formula": "Li4Sr3Ge2N6", "space_group": "C2/m", "property": "quasiparticle band gap", "method": {"name": "G₀W₀ from r²SCAN, without phonons or spin–orbit coupling, but for the values that name the coupling", "program": "dft", "known_error": "In our tests on 44 semiconductors without heavy atoms, none an oxide, G₀W₀ from r²SCAN missed the measured band gap by 0.15 eV on average, and was more often too wide."}, "notes": ["For the gap with spin–orbit coupling, each band edge is moved as the coupling moves it in r²SCAN.", "Excitons absorb light below this gap: by some tens of meV in a covalent semiconductor, by up to several tenths of an eV in an oxide, and by 1 to 4 eV where molecular ions or separate groups, such as NO₂⁻ or VO₄³⁻, hold them.", "The DFT code gives the quasiparticle levels, and our own scripts extrapolate them in plane waves and k-points and interpolate them onto a denser mesh of k-points.", "Coordinates of k are in the reciprocal axes of the conventional cell."], "values": {"band_gap_eV": 3.77, "gap_type": "indirect", "valence_top_at": "near k = (0.21, 1, 0.37)", "conduction_bottom_at": "Γ", "least_direct_gap_eV": 4.02, "least_direct_gap_at": "Γ", "numerical_error_eV": 0.07, "quasiparticle_weight_at_valence_top": 0.76, "quasiparticle_weight_at_conduction_bottom": 0.81, "gap_between_the_same_states_in_r²SCAN_eV": 2.71, "gap_between_the_same_states_with_bare_exchange_eV": 10.3, "band_gap_with_spin_orbit_eV": 3.77, "least_direct_gap_with_spin_orbit_eV": 4.02}, "structure": {"cell": {"a": 6.143, "b": 9.991, "c": 6.307, "beta": 91.36}, "sites": [["Li", "8j", 0.1371, 0.3207, 0.8811], ["Sr", "2a", 0, 0, 0], ["Sr", "4h", 0, 0.1901, 0.5], ["Ge", "4i", 0.388, 0, 0.6792], ["N", "4i", 0.3014, 0, 0.3694], ["N", "8j", 0.2039, 0.3441, 0.1982]], "relaxed_in": "r²SCAN", "starting_structure": "a measured one from the Crystallography Open Database"}, "ground_state": {"method": "r²SCAN", "program": "dft", "energy_above_hull_meV_per_atom": 0, "band_gap_eV": 2.71, "magnetic_order": "none"}, "notes_on_the_results": {"notes": ["On 27 k-points, with the screening and the empty bands cut off at 100 eV, G₀W₀'s gap is an unconverged 3.48 eV. Extrapolating the mesh, from 18 and 27 points, changes that by +0.02 eV. Extrapolating the basis, by runs with harder PAW files and cutoffs of up to 260 eV on a coarser mesh, and by a remainder that is fitted to higher cutoffs in small cells, changes it by +0.28 eV. An edge lies between the mesh's points, where the correction is interpolated. The numerical error is about ±0.07 eV, mostly from the basis.", "Spin–orbit coupling changes r²SCAN's gap by under 0.02 eV."]}, "run_times": {"this_property": ["G₀W₀@r²SCAN quasiparticle energies with their ground state, 4 runs (15 atoms): from 8 s (4 k-points, 489 bands, 100 eV screening cutoff) to 43 s (4 k-points, 981 bands, 165 eV screening cutoff) on 4 vCPUs (Intel Xeon), summing to 98 s.", "G₀W₀@r²SCAN quasiparticle energies with their ground state, 2 runs (15 atoms): 10 s (3×3×3 k-mesh, 489 bands, 100 eV screening cutoff) and 41 s (4 k-points, 1,892 bands, 260 eV screening cutoff) on 16 vCPUs (AMD EPYC).", "r²SCAN single point with band energies, 2 runs (15 atoms, 48 k-points): 13 s (bands at 2 k-points) and 17 s (bands at 12 k-points) on 4 vCPUs (Intel Xeon).", "r²SCAN+SOC single point with band energies (15 atoms, 48 k-points, with a search for the band edges over many further k-points): 13 s on 16 vCPUs (AMD EPYC).", "Together these used 26 vCPU-minutes."]}}